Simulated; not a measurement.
{"formula": "Ba2AcUO6", "space_group": "P2_1/c", "property": "band gap", "method": {"name": "HSE06, without phonons or spin–orbit coupling", "program": "dft", "known_error": "We have no test on such magnets, and in our tests on four magnetic dioxides of actinides HSE06 missed the measured gap by 0.3 eV on average."}, "notes": ["Spin–orbit coupling, which is left out, splits a partly filled f shell, and may change this gap markedly.", "Coordinates of k are in the reciprocal axes of the conventional cell.", "The remaining notes are on the crystal's structure and ground state.", "The ground state's moments on uranium are the spins alone, without the orbital moments that spin–orbit coupling brings. The real moments on uranium, and their order, may be quite different, or they may vanish.", "r²SCAN+U can choose the wrong magnetic order, or give one to a crystal that really has none."], "caution": "The crystal's structure or ground state is in some doubt; see the notes after the results.", "values": {"band_gap_eV": 3.89, "gap_type": "direct", "valence_top_at": "zone-boundary point k = (0.5, 0, 0)", "conduction_bottom_at": "zone-boundary point k = (0.5, 0, 0)", "least_direct_gap_eV": 3.89, "band_gap_with_spin_orbit_eV": null, "sizes_of_the_largest_moments_within_atomic_spheres_μB": {"U": 0.89}}, "structure": {"cell": {"a": 6.335, "b": 6.404, "c": 10.962, "beta": 124.91}, "sites": [["Ba", "4e", 0.2596, 0.0344, 0.7495], ["Ac", "2a", 0, 0, 0], ["U", "2d", 0.5, 0, 0.5], ["O", "4e", 0.1739, 0.0345, 0.2693], ["O", "4e", 0.2764, 0.6926, 0.0481], ["O", "4e", 0.3655, 0.2269, 0.0557]], "relaxed_in": "r²SCAN+U (U = 1 eV on uranium)", "starting_structure": "a calculated one from the Alexandria database"}, "ground_state": {"method": "r²SCAN+U", "program": "dft", "energy_above_hull_meV_per_atom": 0, "band_gap_eV": 2.66, "band_gap_with_spin_orbit_eV": 2.44, "magnetic_order": "ferromagnetic", "kind_of_order_is_decided_in_this_method": false}, "notes_on_the_results": {"notes": ["Both edges belong to the majority spin.", "The valence bands are as high at Γ, to within 0.01 eV.", "HSE06 with spin–orbit coupling isn't set up here for magnets. The change that the coupling makes in r²SCAN+U would leave a gap of 3.68 eV, but what it does to this partly filled shell there needn't hold in HSE06.", "The remaining notes are on the crystal's structure and ground state.", "The magnetic order is undecided, since the lowest states are too close to rank with confidence.", "The gap depends on the order: in r²SCAN+U and on the same k-points, another state, with opposed spins and no net moment, has a gap that is 0.11 eV wider."]}, "run_times": {"this_property": ["HSE06 single point with band energies, 2 runs (20 atoms, 18 k-points, bands at 6 k-points, spin-polarised): 8.6 to 13 min each on 32 vCPUs (Intel Xeon).", "PBEsol+U single point, 2 runs (20 atoms, 8 k-points, spin-polarised): 48 to 57 s each on 4 vCPUs (Intel Xeon).", "PBEsol+U search for the lowest filling of the orbitals (20 atoms, 8 k-points, spin-polarised, light settings): 4.0 min on 4 vCPUs (Intel Xeon).", "Together these used 12 vCPU-hours."]}}